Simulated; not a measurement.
{"film": "amorphous InGaZnO₄ (cooled at 3 K/ps)", "defect": "an added H₂ molecule", "series": "H₂ molecules in amorphous InGaZnO₄ (cooled at 3 K/ps), from site to site", "method": "Plane-wave PAW DFT in our DFT code, at the one k-point (¼, ¼, ¼) and at the film's own fixed lattice. r²SCAN found the structures, with the middle of a smooth cutoff at 330 eV in the searches and then at 540 eV. HSE06, DD-PBE0 and HISS are single points at those structures, at 510 eV. DD-PBE0 has 1/ε∞ = 0.275 of exact exchange, by the film's calculated ε∞, and HISS is a double range-separated hybrid. An even number of electrons was relaxed without spin, and then tested for a lower magnetic state in r²SCAN, but in the hybrids only at saddles with a narrow gap. \"HSE06, relaxed\" is no single point, but has each structure converged again in HSE06. At each charge DFT relaxed starting structures about the site, and for a full shell that stayed there a learned potential proposed more. The lowest form at the site was taken, which needn't be the lowest in the cell. Where hops were searched, it then settled, step by step, into any lower minimum that it reaches with its electrons kept, either over less than 0.2 eV or, if that minimum is no hop away, by a way no higher than its lowest hop. Values are for the settled form unless they say otherwise. Only intact H₂ was searched, and a split pair may lie lower. Its turning is treated as a harmonic vibration, which is crude in a wide void. A formation energy has the Fermi level at the conduction edge, counts O from ½O₂ and H from ½H₂ at rest, and has Kumagai and Oba's correction for a charge's images. A level (q/q′) is the Fermi level at which those charges tie. Levels are counted from the same method's conduction edge in the perfect cell, with its atoms at rest, so a negative one is in the gap and a positive one in the band. That edge is at Γ, from a 2×2×2 mesh. Electrons that spread over more than a quarter of the atoms are the band's, and give no value. Atoms' shares and charges, lengths and harmonic wavenumbers are r²SCAN's. A free energy adds the ideal gas and three modes for each atom that comes or goes, and no other change in the film's vibrations or edges. To see whether the glass itself had relaxed, each full shell's form was undone, with any missing O put back in the best of up to 25 holes. A form one hop away wasn't, and may include such a gain. It's the end of one of the lowest few hops, and others may end lower. In, Ga and Zn count as bonded to O within 2.65, 2.35 and 2.5 Å, and to H within 2.45, 2.2 and 2.25. A bond to O is broken or made if it passes that by 0.15 Å on both sides. Coordinates are in Å from the O, the vacant site, the H or the middle of two H.", "film's_making": "The film is modelled by 8 cubic, periodic and stoichiometric cells of 168 atoms, with no surface and no hydrogen of their own. A learned potential cooled each from a melt, at 3 K/ps from 1,900 to 700 K, at no pressure. r²SCAN relaxed the cells to zero pressure, though a cube keeps a shear stress of about 1 GPa, and aged them: it put a vacancy (neutral, and +2) or a proton at each O, or a hydride beside each metal atom, relaxed, undid that and relaxed again, and kept any form that was over 0.04 eV lower with no O–O or metal–metal bond. A wider search can still find lower ones. A sputtered or ALD film isn't made so, and its structure may differ.", "known_errors": "At 34 sites r²SCAN's search was repeated with twice the effort and another seed. Of their 60 forms, 49 kept their energy within 0.05 eV. Seven came out lower, by up to 0.4 eV (about 30% of r²SCAN's gap), and four higher, by up to 0.75. Forms in five compositions were relaxed again in cells eight times as large, in r²SCAN at the lower cutoff and with no new search. Some bare vacancies then gave their electrons to the band, and fell by 0.4 to 1.5 eV (30% of r²SCAN's gap or more), so the small cell can hold forms that a film wouldn't. They were all three neutral ones whose filled level lay within 0.3 eV of the conduction edge, three of 13 from there to 0.7, and seven of nine at +1 within 0.6, but none of 13 deeper forms. With electrons kept at the defect, 39 levels moved by 0.05 eV (root mean square; 4% of that gap), and 81 formation energies by 0.06, but 20 others, in which more than five atoms move over 0.5 Å, by 0.18 (15%). At the same structures, 16 r²SCAN levels differed in VASP by 0.04 eV, and 40 formation energies by 0.07 (root mean squares; 3 and 5% of the gap). From each method's conduction edge, 29 levels lay on average 0.57 eV higher in r²SCAN than in the RPA with G₀W₀'s edge, and 0.40 higher in HSE06 (19 and 14% of G₀W₀'s gap). DD-PBE0's and HISS's differed from the RPA's by 2 and 5% of it (root mean squares), though their gaps are 17% wider.", "lab_check": "We found no measured energy of H₂ in such a film, so that is unchecked. In crystalline ZnO, r²SCAN's harmonic H–H stretch was 1.4% under the one that measured lines imply.", "cell": {"atoms": "In24 Ga24 Zn24 O96", "side_Å": 12.8, "film's_density_g/cm³": 5.88}, "site": "cell 8, site 78, an O that was chosen beside its cell's widest void", "cell's_gap_eV": {"r²SCAN": 1.43, "HSE06": 2.55, "DD-PBE0": 3.5, "HISS": 3.5, "HSE06, relaxed": 2.6}, "charges": [{"charge": "0", "starting_structures": "33, of which 10 went to another place or bonding", "hydrogen_is": "H₂", "hydrogen": [{"nearest_O_Å": 2.137, "other_H_Å": 0.752, "Bader_charge_e": 0.02}, {"nearest_O_Å": 2.399, "its_metals": "Zn at 2.22 Å (5 O)", "other_H_Å": 0.752, "Bader_charge_e": -0.03}], "from_the_chosen_site_Å": 2.6, "film's_change": {"furthest_move": "O by 0.22 Å"}, "atoms_within_3.5_Å_xyz": "H 0.23 -0.09 -0.29; H -0.23 0.09 0.29; Zn 0.98 -1.35 1.46; O 1.76 -0.73 -1.63; O -2.03 0.85 -1.29; O -0.86 -0.92 2.37; O 1.89 1.87 -0.49; Ga -2.14 -0.97 -1.36; O -1.61 -2.26 -0.16; O 1.54 0.36 2.29; Ga 2.97 0.30 -0.54; In 0.16 2.93 -1.08; O 2.92 -1.30 0.51; O -1.47 2.09 2.13; Ga -2.31 -1.83 1.55; O -1.15 -1.07 -2.94; O 1.03 -3.18 0.40; Ga 2.18 -2.42 -0.90", "H's_wavenumbers_cm⁻¹": [4210, 677, 587, 528, 470, 290], "formation_energy_eV": {"r²SCAN": 0.24, "HSE06": 0.34, "DD-PBE0": 0.33, "HISS": 0.27, "HSE06, relaxed": 0.35}, "to_add_for_a_free_energy_eV": {"for its H, against 0.05 bar of H₂": {"100 °C": 0.63, "250 °C": 0.85, "400 °C": 1.06}}}], "note_on_the_runs": "A run of rough relaxations has up to four, with the time of all and the steps of the longest.", "run_times": ["rough r²SCAN relaxations of a search, in our DFT code, 11 runs (168 to 170 atoms): 54 to 508 s each on 8 vCPUs (AMD EPYC, Intel Xeon).", "relaxations with a learned potential, and not DFT (170 atoms): 8 s on one shared H100.", "r²SCAN relaxation and single point, in our DFT code, 2 runs (168 to 170 atoms): 213 to 227 s each on 8 vCPUs (AMD EPYC).", "single points in HSE06, DD-PBE0, HISS, with the search for lower states, in our DFT code, 2 runs (168 to 170 atoms): 41 to 59 s each on one H200.", "HSE06 relaxation and single point, in our DFT code, 2 runs (168 to 170 atoms): 22 to 24 s each on one H200.", "r²SCAN force constants by finite differences, in our DFT code (170 atoms): 370 s on 8 vCPUs (AMD EPYC).", "the molecule H₂ in each method, in our DFT code (2 atoms): 149 s on 8 vCPUs (AMD EPYC).", "single points in r²SCAN, HSE06, DD-PBE0, HISS, with the search for lower states, in our DFT code (168 atoms): 112 s on one H200.", "single points in HSE06, with the search for lower states, in our DFT code (168 atoms): 37 s on one H200."]}